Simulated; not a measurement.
{"formula": "Hg2RuF6", "space_group": "C2/m", "property": "band gap", "method": {"name": "HSE06, without phonons or spin–orbit coupling", "program": "dft", "known_error": "In our tests HSE06 left no gap in two magnets that are measured to have one of about 1 eV or more."}, "notes": ["The calculation keeps the crystal's symmetry, so it could miss a gap that needs orbitals or charges to order, or atoms to pair.", "Spin–orbit coupling, which is left out, can open a gap in a partly filled 4d or 5d shell.", "The remaining notes are on the crystal's structure and ground state.", "Without a U, r²SCAN+rVV10 can turn an insulating oxide or halide with moments into a metal.", "The magnetic orders were compared without spin–orbit coupling, which is strong on Ru, and can change which is lowest.", "r²SCAN+rVV10 can give a metal moments that are too large, or that the real one lacks, and can choose the wrong order."], "values": {"band_gap_eV": 0.0}, "structure": {"cell": {"a": 5.153, "b": 9.725, "c": 5.386, "beta": 90.41}, "sites": [["Hg", "4h", 0, 0.296, 0.5], ["Ru", "2a", 0, 0, 0], ["F", "4g", 0, 0.1934, 0], ["F", "4i", 0.1939, 0, 0.299], ["F", "4i", 0.304, 0, 0.81]], "relaxed_in": "r²SCAN+rVV10", "starting_structure": "a calculated one from the Alexandria database"}, "ground_state": {"method": "r²SCAN+rVV10", "program": "dft", "energy_above_hull_meV_per_atom": 0, "band_gap_eV": 0.0, "band_gap_with_spin_orbit_eV": 0.0, "magnetic_order": "antiferromagnetic"}, "notes_on_the_results": {"notes": ["The valence and conduction bands overlap, by at least 0.28 eV."]}, "run_times": {"this_property": ["HSE06 single point with band energies, 2 runs (18 atoms, 60 k-points, bands at 14 k-points, spin-polarised): 3.0 to 4.1 min each on 16 vCPUs (Intel Xeon).", "PBEsol+U single point, 6 runs (18 atoms, 12 k-points, spin-polarised): 9 to 18 s each on 4 vCPUs (Intel Xeon), summing to 79 s.", "PBEsol+U search for the lowest filling of the orbitals (18 atoms, 12 k-points, spin-polarised, light settings): 2.0 min on 4 vCPUs (Intel Xeon).", "Together these used 2.1 vCPU-hours."]}}